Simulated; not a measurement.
{"formula": "CaYTeSe", "space_group": "R3m", "property": "orbital make-up of the electronic states", "method": {"name": "r²SCAN+rVV10, with Löwdin's projections of the states", "program": "our DFT code", "known_error": "In our tests on 61 crystals, our DFT code and VASP agreed within 0.05 eV on a centre and 1 point on a share nine times in ten, but another choice of orbitals often changes a share by 10 to 60% of itself, and typically moves a centre by 0.1 eV, or by 0.3 for an early metal's d and 0.7 for a metal's p."}, "notes": ["Our DFT code projects the states on free atoms' orbitals, made orthogonal by Löwdin's method, and our own script averages over energy, so counts and shares are approximate.", "A shell's centre is the mean energy of the middle 80% of its filled states, over all its element's atoms, and its marks are the means around their 10% and 90% points. Its count includes its share of the bonds, so a formally empty shell has one too.", "Energies are from the Fermi level, and states are counted down to −17 eV. A shell may have gaps between its marks, so its centre is a mean and needn't be a level. Weight in a distant band can pull a mark far out, and the centre too.", "Densities of states are of both spins, and are converged to about 5%, except beside narrow peaks and in dips. Those at the Fermi level are averaged over about 0.1 eV, so beside a steep edge they take in its tail.", "The rest of the states lies in shells that aren't named, such as most elements' outer s, or in no orbital, as between the atoms. Most metals' empty p shells aren't projected on, so their neighbours' counts and shares take in part of that weight.", "The empty d shell of Ca is projected on for the shares, and not for the counts.", "The d shells of Ca and Y are wide enough to take in part of the neighbours' states, so their weight in the filled states and at the Fermi level can be too high.", "These states are calculated without spin–orbit coupling, which would split Se 4p and Te 5p."], "structure": {"cell": {"a": 4.213, "c": 21.202}, "sites": [["Ca", "3a", 0, 0, 0], ["Y", "3a", 0, 0, 0.4857], ["Te", "3a", 0, 0, 0.2409], ["Se", "3a", 0, 0, 0.7434]], "relaxed_in": "r²SCAN+rVV10", "starting_structure": "a calculated one from the Alexandria database"}, "values": {"filled_shells": {"Y 4d": {"electrons_per_atom": 2.2, "centre_eV": null, "lower_mark_eV": null, "upper_mark_eV": -0.2}, "Te 5s": {"electrons_per_atom": 1.7, "centre_eV": -12.59, "lower_mark_eV": -12.9, "upper_mark_eV": -12.1}, "Te 5p": {"electrons_per_atom": 4.9, "centre_eV": -4.16, "lower_mark_eV": -5.6, "upper_mark_eV": -3.1}, "Se 4p": {"electrons_per_atom": 5.0, "centre_eV": -4.9, "lower_mark_eV": -5.9, "upper_mark_eV": -3.9}}, "states_at_the_fermi_level_per_eV_per_atom": 0.4, "mean_states_per_eV_per_atom_in_ranges_from_the_fermi_level": {"−1.5 to 0 eV": 0.17, "−0.3 to 0 eV": 0.38, "0 to 0.3 eV": 0.4, "0 to 1.5 eV": 0.55}, "shares_at_the_fermi_level_percent": {"Y 4d": 64, "Ca 3d": 20, "Te 5p": 4, "Se 4p": 4, "the rest": 8}, "states_at_the_fermi_level_per_eV_per_atom_of_its_element": {"Ca 3d": 0.32, "Y 4d": 1.03, "Te 5s": 0.004, "Te 5p": 0.072, "Se 4p": 0.058}}, "ground_state": {"method": "r²SCAN+rVV10", "program": "our DFT code", "energy_above_hull_meV_per_atom": 57, "magnetic_order": "none"}, "notes_on_the_results": {"notes": ["Part of Y 4d lies far down, among the s bands, which pull its lower mark down to −10.1 eV, and can pull its centre too, which comes out at −3.62 eV, so neither is given as a value.", "Within 1.5 eV of the Fermi level the density of states, per eV and atom and averaged over about 0.1 eV, is highest (0.92) at the upper end of that range. Unaveraged, it is under 0.002, as in a gap or a very light band, from about −2.37 to −1.22 eV."]}, "run_times": {"this_property": ["Our DFT code, r²SCAN+rVV10 single point with density of states, 2 runs (4 atoms, 10×10×10 k-mesh, 18×18×18 k-mesh for the density of states): 22 to 32 s each on 16 vCPUs (AMD EPYC).", "Of these, the runs added for the analysis of the shells (methods run: r²SCAN+rVV10) used 8.5 vCPU-minutes.", "Of these, the runs added for the analysis of the Fermi level (methods run: r²SCAN+rVV10) used 5.9 vCPU-minutes.", "A calculation may also rest on runs that weren't added for it."]}}